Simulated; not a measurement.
{"formula": "Ti5Si", "space_group": "R32", "property": "dilute substitutional solute", "of": {"solute": "As"}, "method": {"name": "r²SCAN supercell, relaxed in a fixed cell and corrected for its strain", "program": "dft", "known_error": "In pure non-magnetic metals, plain r²SCAN missed 22 measured heats of solution by 0.13 eV on average and up to 0.5, 32 changes of volume by 0.6 Å³ and up to 3.8, with transition metals' the worst, and 18 bindings with a vacancy by 0.07 eV and up to 0.2, and all three heats at saturation were 0.3 to 0.7 eV too high; no compound was checked."}, "notes": ["One atom of As took the place of one of Si or Ti in a supercell of 48 atoms that repeats every 10.1 Å, and the atoms were relaxed in the fixed cell. Each of three unlike sites was calculated.", "An element's sites are numbered in the order in which the structure lists them."], "values": {"replaces": "Si", "heat_of_solution_from_its_element_eV": -2.41, "chemical_potential_of_the_replaced_atom_for_that_heat_from_its_element_eV": -2.14, "heat_of_solution_at_saturation_eV": 0.55, "change_of_volume_Å3_per_solute_atom": 1.0}, "structure": {"cell": {"a": 5.033, "c": 13.266}, "sites": [["Ti", "6c", 0, 0, 0.1511], ["Ti", "9d", 0.6038, 0, 0], ["Si", "3b", 0, 0, 0.5]], "relaxed_in": "r²SCAN", "starting_structure": "a calculated one from the Materials Project"}, "ground_state": {"method": "r²SCAN", "program": "dft", "energy_above_hull_meV_per_atom": 53, "magnetic_order": "none"}, "notes_on_the_results": {"notes": ["Its heat of solution on Si is −2.41 eV, counted from black As (space group Cmce, not its usual form), so dissolving it gives off heat. By these energies the host lies above a mixture of other phases, and so can't grow in equilibrium. The conditions that those would set stand in for its growth, with a chemical potential, counted from the element at 0 K, of −2.14 eV for Si. The heat would be −1.04 eV on Ti1 and −0.56 eV on Ti2. At saturation the heat on Si is 0.55 eV, with chemical potentials, counted from the elements at 0 K, of −2.96 eV for As and −2.14 eV for Si, in equilibrium with solid Ti₂Si (structure by analogy) and solid Ti₆SiAs₂ (structure by analogy). That heat depends on how stable solid Ti₂Si and solid Ti₆SiAs₂ really are, for which only a predicted structure was used. The higher the heat at saturation, the less dissolves. The host lies 53 meV per atom above its competing phases of other formulas, and is taken as level with them for the chemical potentials, which is a convention: setting them by the host and some of those phases could move a heat by many times that much.", "With the As on Si, relaxing moves the nearest atoms: 12 Ti by 0.02 Å outwards. The As stays on the site, and as nearest neighbours has 12 Ti at 2.71 to 2.93 Å. By the cell's stress and the host's bulk modulus, each atom of As would swell the crystal by 1.0 Å³, or 6% of a mean atom's volume. This state has no moments, and no run started with one on the solute.", "On Ti1 the As would change the volume by −1.5 Å³, and has 9 Ti at 2.67 to 2.88 Å and 3 Si at 3.16 Å. On Ti2 it would change the volume by −2.2 Å³, and has 8 Ti at 2.58 to 2.81 Å and 2 Si at 2.88 Å.", "No site between the atoms was calculated. Each cell was relaxed again after the As had been pushed 0.3 Å off its place, so that no symmetry could hold it. That gained no more than 0.02 eV. A lower form may still have been missed. Zero-point motion and the entropy of vibrations are left out."]}, "run_times": {"this_property": ["Choice of a supercell: 3 s on 16 vCPUs (AMD EPYC).", "r²SCAN single point, 3 runs (6 atoms, 12×12×12 k-mesh): 28 to 46 s each on 4 vCPUs (Intel Xeon), summing to 1.7 min.", "r²SCAN single point, 6 runs (48 atoms): from 41 s (25 k-points, spin-polarised) to 3.6 min (6×6×6 k-mesh) on 16 vCPUs, summing to 13 min.", "r²SCAN relaxation in a fixed cell, 9 runs (48 atoms, 25 k-points): from 18 s to 2.9 min (both of those: 6 steps) on 16 vCPUs, summing to 7.8 min.", "Together these used 5.7 vCPU-hours.", "Its runs, timed or not, include those on the perfect crystal, but not any shared ones behind its elements' energies and its competing phases."]}}